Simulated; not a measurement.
{"material": "amorphous SiO₂/largely crystalline HfO₂ with an oxide layer of 50% Ga and 50% Po", "family": "dipole layers between amorphous silica and largely crystalline hafnia", "design": {"dopant": "Ga", "codopant": "Po", "share": 50}, "added_cations_1e14_per_cm2": {"Ga": 3.63, "Po": 3.63}, "method": "Learned potentials made this structure. NEP89 quenched the two films, and PET-MAD relaxed them, and then, with every mass set to 25 u, melted the middle of the stack at 5000 K, held it at 3200 K for 4.5 ps, cooled it to 1400 K in 9 ps and then to 100 K, and relaxed it. r²SCAN at 500 eV (PAW, Γ point, dipole correction) then relaxed it for up to 12 steps, towards 0.12 eV/Å. Atoms tagged 0 stayed where the potentials put them, and those tagged 2 moved as one body. The undoped stacks' and crystalline oxides' values were calculated beforehand in the DFT code, with the same PAW files. A threshold shift is the vacuum step of a blank, which is the same stack with a layer of HfO₂, less this stack's.", "check_against_measurements": "This method missed its check: for six elements, differences between mean shifts were 0.32 V off, where 0.25 was allowed and predicting no change gives 0.44. That supports a large change's direction, and not its size. The other quantities are unchecked. No measured shift was compared for Ga. No measured shift was compared for Po.", "limits": "There is no silicon channel, gate metal or fixed charge, and the layer was put at the interface by hand. The potentials have no explicit long-range electrostatics. PET-MAD's energies favour large dipoles more than r²SCAN's do, so it probably exaggerates differences between layers. The slab's free faces can set its gap. The melt's height is fixed by an assumed volume for each oxide, which the added thickness mostly repeats.", "note": "This is one small glass. Its step scatters from glass to glass by 0.6 to 1.2 V, depending on the layer, so only the mean of many is a prediction. A state's shares are as the DFT code divides it among the atoms, and another division would give other shares.", "zero_of_the_shifts": "The blank only adds HfO₂ to HfO₂, which should shift nothing, yet its vacuum step lies 0.26 ± 0.05 V from that of the stack with no layer, for an unknown cause. So the zero of these shifts is unsure by about that much, and those from the blank were mostly more negative than the measured ones.", "threshold_shift_of_all_cells_V": {"mean": -0.516, "standard_error": 0.066, "cells": 127, "mean_from_the_stack_with_no_layer": -0.252}, "r2SCAN": {"vacuum_step_hafnia_less_silica_eV": -0.736, "slab_gap_eV": 3.154, "highest_filled_state_shares": {"Si": 0.0, "O": 0.95, "Hf": 0.05, "Po": 0.0, "Ga": 0.0}, "lowest_empty_state_shares": {"Si": 0.01, "O": 0.48, "Hf": 0.02, "Po": 0.46, "Ga": 0.02}, "threshold_shift_V": -0.807, "largest_force_left_eV_per_angstrom": 0.094, "dopants": {"Ga": {"effective_coordination_number": 3.87, "oxygen_bond_angstrom": 1.853, "share_of_its_oxygens_on_Si": 0.23, "share_of_its_oxygens_on_Hf": 0.31}, "Po": {"effective_coordination_number": 3.06, "oxygen_bond_angstrom": 2.019, "share_of_its_oxygens_on_Si": 0.15, "share_of_its_oxygens_on_Hf": 0.38}}, "Si_O_Si_bridges": 45, "oxygens_on_one_Si": 6, "O_O_bonds": 0}, "structure_from_the_learned_potentials": {"cell_angstrom": [10.5, 10.5, 29.0], "elements": "Si O Si Si Si O O O O Si O O Si O O O O O Si O O Si O O Si Si O Si O Si O O O O Si O O Si O Si O O O Si Si O Si Si Si O Si O O O Si O O O O O O O O Si O O O O O Si O O Hf O Hf O O O O O O Hf O O O Hf Hf O Hf O O Hf Hf Hf O O Hf O Hf O O Hf Hf Hf O Hf O O O Hf O O Hf Hf Hf O O O O O O Hf O O Hf O O O O O O O O O O Hf O O Hf Hf O O O O O O Po O Po O O Ga Po O Ga O O O Po O Ga O O O O Ga", "tags": "0000100111000100000111001101100111011011100001101100001110011011110010002212121222122121222221112111211221222211221221211221112222211111121111111111111111111111111111", "positions_angstrom": [[8.664, 9.329, 6.22], [10.185, 8.838, 6.159], [7.684, 6.596, 6.073], [7.259, 2.282, 8.499], [7.805, 8.504, 11.631], [2.057, 10.131, 6.141], [5.978, 1.662, 7.705], [2.782, 4.999, 11.558], [3.621, 7.435, 12.006], [2.719, 2.338, 9.13], [9.453, 3.037, 5.226], [3.985, 9.291, 7.616], [4.941, 5.082, 6.246], [10.118, 10.264, 9.596], [10.035, 4.465, 7.475], [1.264, 8.725, 8.204], [8.048, 9.364, 7.74], [1.68, 3.224, 8.272], [7.469, 8.053, 8.539], [2.378, 10.197, 14.947], [3.374, 7.509, 9.495], [2.194, 1.303, 14.731], [6.226, 5.941, 5.73], [8.746, 0.332, 5.609], [5.177, 4.376, 9.203], [4.13, 5.87, 11.688], [8.416, 2.32, 7.383], [9.06, 0.567, 10.555], [4.066, 3.204, 9.408], [5.539, 1.998, 6.159], [4.389, 0.881, 5.889], [0.513, 6.108, 12.361], [0.133, 7.82, 10.44], [7.968, 1.452, 9.727], [3.386, 0.126, 6.93], [2.03, 1.93, 10.554], [0.619, 4.971, 9.941], [2.026, 5.938, 6.093], [8.196, 10.072, 11.508], [3.304, 8.508, 10.83], [6.662, 3.673, 9.128], [6.88, 1.986, 5.236], [7.811, 8.13, 5.471], [4.512, 8.522, 8.917], [0.859, 4.606, 8.389], [10.042, 1.438, 11.505], [1.017, 2.036, 11.831], [1.22, 8.806, 6.583], [1.163, 4.944, 11.472], [5.075, 5.44, 10.433], [9.922, 4.499, 5.846], [8.8, 5.603, 5.451], [1.813, 5.718, 7.694], [5.887, 7.891, 8.398], [0.003, 7.608, 12.055], [0.688, 3.582, 12.162], [6.442, 8.21, 12.474], [4.932, 5.23, 7.849], [3.539, 5.602, 5.628], [2.034, 9.488, 10.638], [1.662, 1.457, 13.191], [0.9, 5.006, 5.33], [4.625, 9.376, 10.331], [0.752, 9.103, 9.676], [7.784, 7.974, 10.101], [8.041, 1.314, 14.048], [4.967, 3.49, 5.935], [1.839, 7.519, 5.84], [8.933, 7.674, 12.427], [8.409, 1.913, 5.812], [7.998, 6.759, 7.687], [3.024, 1.074, 8.174], [6.171, 5.175, 22.248], [7.282, 3.425, 21.958], [4.48, 10.435, 19.66], [10.004, 10.423, 21.76], [9.393, 3.899, 15.137], [7.613, 1.676, 23.772], [8.361, 6.816, 17.926], [4.804, 1.673, 23.724], [10.003, 3.418, 21.756], [3.506, 10.422, 23.347], [5.786, 3.679, 18.005], [2.034, 10.422, 21.955], [7.284, 10.427, 21.958], [1.864, 8.824, 18.491], [0.919, 1.672, 22.237], [5.877, 5.118, 20.162], [0.921, 8.672, 22.24], [2.362, 8.673, 23.77], [2.361, 1.675, 23.763], [8.758, 3.422, 23.345], [0.92, 5.171, 22.238], [9.825, 3.542, 19.659], [0.666, 1.73, 20.138], [8.657, 8.561, 19.912], [6.171, 8.677, 22.246], [5.739, 1.466, 16.788], [9.848, 6.862, 19.672], [8.554, 5.262, 19.992], [4.755, 10.425, 21.764], [4.338, 6.848, 19.599], [4.584, 3.36, 16.215], [8.758, 10.425, 23.347], [7.615, 5.174, 23.774], [1.842, 1.647, 18.416], [10.056, 1.673, 23.716], [4.805, 5.174, 23.723], [2.033, 6.922, 21.956], [6.168, 1.676, 22.247], [0.825, 8.7, 12.859], [5.068, 5.551, 12.982], [3.507, 6.922, 23.348], [3.504, 3.422, 23.347], [9.612, 10.454, 19.67], [10.001, 6.921, 21.756], [4.804, 8.672, 23.72], [3.403, 5.128, 19.631], [2.362, 5.172, 23.769], [0.832, 5.243, 16.579], [3.306, 1.639, 19.918], [8.76, 6.923, 23.348], [7.614, 8.679, 23.774], [0.54, 10.455, 18.24], [4.394, 3.429, 19.586], [9.782, 9.311, 15.351], [4.753, 6.923, 21.763], [10.056, 5.171, 23.713], [4.753, 3.423, 21.764], [2.034, 3.424, 21.952], [10.056, 8.668, 23.716], [8.348, 3.651, 18.079], [0.56, 5.208, 20.087], [5.937, 8.715, 20.153], [3.341, 8.704, 19.904], [7.147, 8.513, 18.55], [0.382, 3.041, 18.006], [7.283, 6.926, 21.963], [7.334, 1.867, 18.211], [7.118, 5.223, 18.584], [3.026, 7.24, 17.863], [0.689, 8.608, 20.134], [5.894, 1.586, 19.835], [0.268, 7.559, 17.898], [7.633, 5.983, 14.413], [6.903, 9.5, 15.682], [7.857, 3.342, 13.953], [3.312, 2.977, 17.784], [6.014, 6.986, 14.119], [8.739, 1.502, 16.632], [5.835, 6.841, 18.213], [10.119, 2.745, 16.36], [10.05, 6.761, 16.126], [3.853, 5.159, 15.842], [0.965, 9.118, 14.6], [6.315, 3.57, 15.184], [3.084, 10.471, 17.934], [3.668, 1.953, 15.015], [4.983, 10.261, 16.114], [1.173, 1.843, 15.864], [2.481, 6.104, 16.522], [8.658, 1.777, 19.794], [7.946, 10.358, 18.353], [5.418, 9.583, 17.966], [1.437, 7.499, 15.472], [8.46, 0.106, 15.422]]}, "structure_after_r2SCAN": {"cell_angstrom": [10.5, 10.5, 29.0], "elements": "Si O Si Si Si O O O O Si O O Si O O O O O Si O O Si O O Si Si O Si O Si O O O O Si O O Si O Si O O O Si Si O Si Si Si O Si O O O Si O O O O O O O O Si O O O O O Si O O Hf O Hf O O O O O O Hf O O O Hf Hf O Hf O O Hf Hf Hf O O Hf O Hf O O Hf Hf Hf O Hf O O O Hf O O Hf Hf Hf O O O O O O Hf O O Hf O O O O O O O O O O Hf O O Hf Hf O O O O O O Po O Po O O Ga Po O Ga O O O Po O Ga O O O O Ga", "tags": "0000100111000100000111001101100111011011100001101100001110011011110010002212121222122121222221112111211221222211221221211221112222211111121111111111111111111111111111", "positions_angstrom": [[8.664, 9.329, 6.22], [10.185, 8.838, 6.159], [7.684, 6.596, 6.073], [7.259, 2.282, 8.499], [7.779, 8.479, 11.628], [2.057, 10.131, 6.141], [5.978, 1.662, 7.705], [2.772, 4.998, 11.523], [3.597, 7.433, 11.993], [2.72, 2.338, 9.125], [9.453, 3.037, 5.226], [3.985, 9.291, 7.616], [4.941, 5.082, 6.246], [10.093, 10.238, 9.586], [10.035, 4.465, 7.475], [1.264, 8.725, 8.204], [8.048, 9.364, 7.74], [1.68, 3.224, 8.272], [7.469, 8.053, 8.539], [2.105, 10.107, 14.987], [3.374, 7.499, 9.476], [1.967, 1.207, 14.694], [6.226, 5.941, 5.73], [8.746, 0.332, 5.609], [5.175, 4.376, 9.203], [4.12, 5.862, 11.688], [8.416, 2.32, 7.383], [9.031, 0.544, 10.538], [4.069, 3.198, 9.405], [5.539, 1.998, 6.159], [4.389, 0.881, 5.889], [0.499, 6.083, 12.348], [0.096, 7.78, 10.405], [7.921, 1.407, 9.712], [3.386, 0.126, 6.93], [2.022, 1.91, 10.532], [0.6, 4.948, 9.941], [2.026, 5.938, 6.093], [8.215, 10.037, 11.517], [3.278, 8.491, 10.811], [6.666, 3.673, 9.13], [6.88, 1.986, 5.236], [7.811, 8.13, 5.471], [4.512, 8.522, 8.917], [0.859, 4.606, 8.389], [9.994, 1.478, 11.435], [0.985, 2.01, 11.789], [1.22, 8.806, 6.583], [1.157, 4.919, 11.469], [5.081, 5.428, 10.442], [9.922, 4.499, 5.846], [8.8, 5.603, 5.451], [1.813, 5.718, 7.694], [5.887, 7.891, 8.398], [-0.048, 7.564, 12.02], [0.717, 3.555, 12.173], [6.402, 8.217, 12.444], [4.932, 5.23, 7.849], [3.539, 5.602, 5.628], [1.997, 9.452, 10.641], [1.586, 1.325, 13.109], [0.9, 5.006, 5.33], [4.589, 9.379, 10.325], [0.721, 9.076, 9.672], [7.774, 7.969, 10.093], [7.821, 1.344, 13.932], [4.967, 3.49, 5.935], [1.839, 7.519, 5.84], [8.879, 7.585, 12.394], [8.409, 1.913, 5.812], [7.998, 6.759, 7.687], [3.024, 1.074, 8.174], [5.887, 5.047, 22.21], [6.999, 3.297, 21.919], [4.218, 10.314, 19.618], [9.72, 10.295, 21.722], [9.086, 3.896, 15.164], [7.33, 1.548, 23.733], [8.105, 6.691, 17.881], [4.521, 1.545, 23.685], [9.719, 3.29, 21.718], [3.223, 10.294, 23.308], [5.514, 3.584, 17.958], [1.751, 10.294, 21.916], [7.001, 10.3, 21.92], [1.606, 8.702, 18.451], [0.636, 1.544, 22.199], [5.599, 4.996, 20.114], [0.637, 8.545, 22.201], [2.079, 8.546, 23.731], [2.078, 1.547, 23.725], [8.475, 3.295, 23.306], [0.637, 5.043, 22.2], [9.551, 3.413, 19.626], [0.388, 1.595, 20.101], [8.385, 8.435, 19.886], [5.888, 8.549, 22.208], [5.492, 1.376, 16.735], [9.584, 6.732, 19.642], [8.275, 5.144, 19.954], [4.471, 10.298, 21.725], [4.07, 6.72, 19.564], [4.331, 3.274, 16.199], [8.474, 10.297, 23.308], [7.332, 5.046, 23.736], [1.59, 1.521, 18.416], [9.773, 1.546, 23.678], [4.522, 5.046, 23.684], [1.749, 6.795, 21.918], [5.885, 1.548, 22.209], [0.727, 8.687, 12.822], [5.042, 5.578, 12.992], [3.224, 6.794, 23.31], [3.221, 3.295, 23.308], [9.36, 10.316, 19.628], [9.718, 6.794, 21.718], [4.521, 8.544, 23.681], [3.129, 5.004, 19.571], [2.078, 5.044, 23.73], [0.552, 5.123, 16.517], [3.037, 1.522, 19.912], [8.477, 6.795, 23.309], [7.331, 8.551, 23.735], [0.282, 10.335, 18.189], [4.131, 3.31, 19.555], [9.47, 9.277, 15.204], [4.47, 6.795, 21.725], [9.773, 5.043, 23.675], [4.47, 3.295, 21.726], [1.75, 3.296, 21.913], [9.773, 8.54, 23.677], [8.084, 3.525, 18.054], [0.28, 5.08, 20.03], [5.66, 8.604, 20.108], [3.077, 8.577, 19.854], [6.888, 8.394, 18.541], [0.122, 2.896, 17.968], [6.999, 6.798, 21.925], [7.091, 1.729, 18.165], [6.851, 5.104, 18.547], [2.772, 7.128, 17.798], [0.417, 8.496, 20.087], [5.625, 1.451, 19.755], [0.0, 7.438, 17.861], [7.451, 6.095, 14.511], [6.587, 9.499, 15.443], [7.599, 3.339, 13.942], [3.056, 2.838, 17.749], [5.884, 7.102, 14.104], [8.461, 1.435, 16.541], [5.571, 6.731, 18.176], [9.856, 2.684, 16.317], [9.786, 6.634, 16.108], [3.566, 5.047, 15.802], [0.686, 9.047, 14.59], [6.055, 3.536, 15.139], [2.828, 10.359, 17.924], [3.443, 1.821, 15.02], [4.729, 10.202, 16.066], [0.869, 1.806, 15.703], [2.2, 5.983, 16.487], [8.39, 1.634, 19.744], [7.722, 10.216, 18.26], [5.185, 9.482, 17.882], [1.118, 7.41, 15.433], [8.179, 0.082, 15.288]]}, "run_times": ["melt and quench of 2 cells with the learned potential PET-MAD, 64 runs (166 atoms): 2,006 to 6,921 s each on 4 vCPUs (AMD EPYC, Intel Xeon).", "r²SCAN relaxation, 128 runs (166 atoms): 451 to 1,874 s each on 16 vCPUs (AMD EPYC, Intel Xeon).", "HSE06 single point, 4 runs (166 atoms): 658 to 1,834 s each on 16 vCPUs (AMD EPYC, Intel Xeon)."]}